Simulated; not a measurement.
{"series": "On fluorinated β-Ga₂O₃(010), with 11.6 F per nm², one Ga atom takes one acac after another", "what_changes": "their number", "about": "These values are gathered from the members' own records, and the series may have further members that aren't given here. A pair of members is compared in the methods that have both. The methods disagree on it if two put it in opposite orders, each by more than any stated margin, and it's otherwise too close to tell if one is within that margin. Signs are counted likewise. A percentage is null where the mean size is within the margin. Agreement between methods doesn't show that they're right.", "quantities": [{"quantity": "the energy to take up the last ligand from its acid, in eV", "methods_and_checks": ["A model of a step in thermal atomic layer etching. Materials and reagents are varied systematically, so this pair needn't be a known or workable etch. Each value is the energy of its equation's right side less the left, so a large positive one is a very unfavourable step. What isn't in square brackets is a gas. Each gas is the one written molecule, though some would condense or form dimers, as those of Al and Ga do strongly. Plane-wave PAW DFT, with no zero-point terms. Learned potentials proposed the structures, r²SCAN+rVV10 converged them, and any other method is a single point on those. RPBE has no dispersion term, so can put a state that dispersion binds, as it does a large adsorbed molecule, far too high. This sort missed our check against the temperatures at which chlorosilanes and TiCl₄ begin to etch fluoride powders, which tests only an order. Over 17 cases, the energy of an atom's whole removal from one flat face in r²SCAN+rVV10 put 28 of 38 like pairs (74%) in the measured order, where the mark was 75% and chance gives 50%. Those cases rest on seven slabs, and no other ligand or sort of surface was tested. With two or more ligands on the atom, one search alone can miss a far lower form. "], "members": [{"member": "1", "note": "[surface] + Hacac → [Ga with 1 acac] + HF. acac is acetylacetonate. The whole face can rebuild to a lower form.", "r²SCAN+rVV10": -1.06, "HSE06-D3(BJ)": -1.08, "rev-vdW-DF2": -0.87, "RPBE": -0.1, "ωB97M-V": -1.12}, {"member": "2", "note": "[Ga with 1 acac] + Hacac → [Ga with 2 acac] + HF. acac is acetylacetonate. By a learned potential, the surface with 2 acac on its Ga atom and 2 F fewer is metastable by about 0.8 eV. The whole face can rebuild to a lower form.", "r²SCAN+rVV10": -0.25, "HSE06-D3(BJ)": -0.2, "rev-vdW-DF2": -0.05, "RPBE": 1.12, "ωB97M-V": -0.36}, {"member": "3", "note": "No reliable value was found."}], "agreement": {"margin": 0.03, "all methods but RPBE": {"on_each_member's_sign": {"agree": 2, "disagree": 0}, "on_each_pair's_order": {"agree": 1, "disagree": 0}}, "all methods": {"on_each_member's_sign": {"agree": 1, "disagree": 1}, "on_each_pair's_order": {"agree": 1, "disagree": 0}}, "HSE06-D3(BJ) against r²SCAN+rVV10": {"on_each_member's_sign": {"agree": 2, "disagree": 0}, "on_each_pair's_order": {"agree": 1, "disagree": 0}, "mean_difference": 0.015, "mean_absolute_difference_as_percent_of_the_mean_size": 5.3, "mean_absolute_difference_in_changes_between_members_as_percent_of_their_mean_size": 8.6}, "rev-vdW-DF2 against r²SCAN+rVV10": {"on_each_member's_sign": {"agree": 2, "disagree": 0}, "on_each_pair's_order": {"agree": 1, "disagree": 0}, "mean_difference": 0.195, "mean_absolute_difference_as_percent_of_the_mean_size": 29.8, "mean_absolute_difference_in_changes_between_members_as_percent_of_their_mean_size": 1.2}, "ωB97M-V against r²SCAN+rVV10": {"on_each_member's_sign": {"agree": 2, "disagree": 0}, "on_each_pair's_order": {"agree": 1, "disagree": 0}, "mean_difference": -0.085, "mean_absolute_difference_as_percent_of_the_mean_size": 13.0, "mean_absolute_difference_in_changes_between_members_as_percent_of_their_mean_size": 6.2}, "RPBE against r²SCAN+rVV10": {"on_each_member's_sign": {"agree": 1, "disagree": 1}, "on_each_pair's_order": {"agree": 1, "disagree": 0}, "mean_difference": 1.17, "mean_absolute_difference_as_percent_of_the_mean_size": 177.9, "mean_absolute_difference_in_changes_between_members_as_percent_of_their_mean_size": 50.6}}}, {"quantity": "the energy for the atom to leave with its ligands, in eV", "methods_and_checks": ["A model of a step in thermal atomic layer etching. Materials and reagents are varied systematically, so this pair needn't be a known or workable etch. Each value is the energy of its equation's right side less the left, so a large positive one is a very unfavourable step. What isn't in square brackets is a gas. Each gas is the one written molecule, though some would condense or form dimers, as those of Al and Ga do strongly. Plane-wave PAW DFT, with no zero-point terms. Learned potentials proposed the structures, r²SCAN+rVV10 converged them, and any other method is a single point on those. RPBE has no dispersion term, so can put a state that dispersion binds, as it does a large adsorbed molecule, far too high. This sort missed our check against the temperatures at which chlorosilanes and TiCl₄ begin to etch fluoride powders, which tests only an order. Over 17 cases, the energy of an atom's whole removal from one flat face in r²SCAN+rVV10 put 28 of 38 like pairs (74%) in the measured order, where the mark was 75% and chance gives 50%. Those cases rest on seven slabs, and no other ligand or sort of surface was tested. With two or more ligands on the atom, one search alone can miss a far lower form. "], "members": [{"member": "1", "note": "[Ga with 1 acac] → [vacancy] + GaF₂(acac). In r²SCAN+rVV10 the vacancy can heal by 1.2 eV. The whole face can rebuild to a lower form.", "r²SCAN+rVV10": 4.94, "HSE06-D3(BJ)": 4.36, "rev-vdW-DF2": 3.94, "RPBE": 1.58, "ωB97M-V": 4.91}, {"member": "2", "note": "[Ga with 2 acac] → [vacancy] + GaF(acac)₂. By a learned potential, the surface with 2 acac on its Ga atom and 2 F fewer is metastable by about 0.8 eV. In r²SCAN+rVV10 the vacancy can heal by 1.2 eV. The whole face can rebuild to a lower form.", "r²SCAN+rVV10": 5.15, "HSE06-D3(BJ)": 4.57, "rev-vdW-DF2": 4.07, "RPBE": 0.75, "ωB97M-V": 5.21}, {"member": "3", "note": "No reliable value was found."}], "agreement": {"margin": 0.03, "all methods but RPBE": {"on_each_member's_sign": {"agree": 2, "disagree": 0}, "on_each_pair's_order": {"agree": 1, "disagree": 0}}, "all methods": {"on_each_member's_sign": {"agree": 2, "disagree": 0}, "on_each_pair's_order": {"agree": 0, "disagree": 1}}, "HSE06-D3(BJ) against r²SCAN+rVV10": {"on_each_member's_sign": {"agree": 2, "disagree": 0}, "on_each_pair's_order": {"agree": 1, "disagree": 0}, "mean_difference": -0.58, "mean_absolute_difference_as_percent_of_the_mean_size": 11.5, "mean_absolute_difference_in_changes_between_members_as_percent_of_their_mean_size": 0.0}, "rev-vdW-DF2 against r²SCAN+rVV10": {"on_each_member's_sign": {"agree": 2, "disagree": 0}, "on_each_pair's_order": {"agree": 1, "disagree": 0}, "mean_difference": -1.04, "mean_absolute_difference_as_percent_of_the_mean_size": 20.6, "mean_absolute_difference_in_changes_between_members_as_percent_of_their_mean_size": 38.1}, "ωB97M-V against r²SCAN+rVV10": {"on_each_member's_sign": {"agree": 2, "disagree": 0}, "on_each_pair's_order": {"agree": 1, "disagree": 0}, "mean_difference": 0.015, "mean_absolute_difference_as_percent_of_the_mean_size": 0.9, "mean_absolute_difference_in_changes_between_members_as_percent_of_their_mean_size": 42.9}, "RPBE against r²SCAN+rVV10": {"on_each_member's_sign": {"agree": 2, "disagree": 0}, "on_each_pair's_order": {"agree": 0, "disagree": 1}, "mean_difference": -3.88, "mean_absolute_difference_as_percent_of_the_mean_size": 76.9, "mean_absolute_difference_in_changes_between_members_as_percent_of_their_mean_size": 495.2}}}, {"quantity": "the energy of the whole removal from this site, in eV", "methods_and_checks": ["A model of a step in thermal atomic layer etching. Materials and reagents are varied systematically, so this pair needn't be a known or workable etch. Each value is the energy of its equation's right side less the left, so a large positive one is a very unfavourable step. What isn't in square brackets is a gas. Each gas is the one written molecule, though some would condense or form dimers, as those of Al and Ga do strongly. Plane-wave PAW DFT, with no zero-point terms. Learned potentials proposed the structures, r²SCAN+rVV10 converged them, and any other method is a single point on those. RPBE has no dispersion term, so can put a state that dispersion binds, as it does a large adsorbed molecule, far too high. This sort missed our check against the temperatures at which chlorosilanes and TiCl₄ begin to etch fluoride powders, which tests only an order. Over 17 cases, the energy of an atom's whole removal from one flat face in r²SCAN+rVV10 put 28 of 38 like pairs (74%) in the measured order, where the mark was 75% and chance gives 50%. Those cases rest on seven slabs, and no other ligand or sort of surface was tested. With two or more ligands on the atom, one search alone can miss a far lower form. "], "members": [{"member": "1", "note": "[surface] + Hacac → [vacancy] + GaF₂(acac) + HF. In r²SCAN+rVV10 the vacancy can heal by 1.2 eV. The whole face can rebuild to a lower form.", "r²SCAN+rVV10": 3.88, "HSE06-D3(BJ)": 3.28, "rev-vdW-DF2": 3.07, "RPBE": 1.48, "ωB97M-V": 3.79}, {"member": "2", "note": "[surface] + 2 Hacac → [vacancy] + GaF(acac)₂ + 2 HF. In r²SCAN+rVV10 the vacancy can heal by 1.2 eV. The whole face can rebuild to a lower form.", "r²SCAN+rVV10": 3.84, "HSE06-D3(BJ)": 3.29, "rev-vdW-DF2": 3.14, "RPBE": 1.76, "ωB97M-V": 3.72}, {"member": "3", "note": "[surface] + 3 Hacac → [vacancy] + Ga(acac)₃ + 3 HF. In r²SCAN+rVV10 the vacancy can heal by 1.2 eV. The whole face can rebuild to a lower form. Its own record lists a doubt.", "r²SCAN+rVV10": 3.69, "HSE06-D3(BJ)": 3.19, "rev-vdW-DF2": 3.08, "RPBE": 2.05, "ωB97M-V": 3.53}], "agreement": {"margin": 0.03, "all methods but RPBE": {"on_each_member's_sign": {"agree": 3, "disagree": 0}, "on_each_pair's_order": {"agree": 1, "disagree": 1, "too_close_to_tell": 1}}, "all methods": {"on_each_member's_sign": {"agree": 3, "disagree": 0}, "on_each_pair's_order": {"agree": 0, "disagree": 3}}, "HSE06-D3(BJ) against r²SCAN+rVV10": {"on_each_member's_sign": {"agree": 3, "disagree": 0}, "on_each_pair's_order": {"agree": 2, "disagree": 0, "too_close_to_tell": 1}, "mean_difference": -0.55, "mean_absolute_difference_as_percent_of_the_mean_size": 14.5, "mean_absolute_difference_in_changes_between_members_as_percent_of_their_mean_size": 52.6}, "rev-vdW-DF2 against r²SCAN+rVV10": {"on_each_member's_sign": {"agree": 3, "disagree": 0}, "on_each_pair's_order": {"agree": 1, "disagree": 1, "too_close_to_tell": 1}, "mean_difference": -0.707, "mean_absolute_difference_as_percent_of_the_mean_size": 18.6, "mean_absolute_difference_in_changes_between_members_as_percent_of_their_mean_size": 105.3}, "ωB97M-V against r²SCAN+rVV10": {"on_each_member's_sign": {"agree": 3, "disagree": 0}, "on_each_pair's_order": {"agree": 3, "disagree": 0}, "mean_difference": -0.123, "mean_absolute_difference_as_percent_of_the_mean_size": 3.2, "mean_absolute_difference_in_changes_between_members_as_percent_of_their_mean_size": 36.8}, "RPBE against r²SCAN+rVV10": {"on_each_member's_sign": {"agree": 3, "disagree": 0}, "on_each_pair's_order": {"agree": 0, "disagree": 3}, "mean_difference": -2.04, "mean_absolute_difference_as_percent_of_the_mean_size": 53.6, "mean_absolute_difference_in_changes_between_members_as_percent_of_their_mean_size": 400.0}}}, {"quantity": "the energy to take up the last ligand from another reagent, in eV", "methods_and_checks": ["A model of a step in thermal atomic layer etching. Materials and reagents are varied systematically, so this pair needn't be a known or workable etch. Each value is the energy of its equation's right side less the left, so a large positive one is a very unfavourable step. What isn't in square brackets is a gas. Each gas is the one written molecule, though some would condense or form dimers, as those of Al and Ga do strongly. Plane-wave PAW DFT, with no zero-point terms. Learned potentials proposed the structures, r²SCAN+rVV10 converged them, and any other method is a single point on those. RPBE has no dispersion term, so can put a state that dispersion binds, as it does a large adsorbed molecule, far too high. This sort missed our check against the temperatures at which chlorosilanes and TiCl₄ begin to etch fluoride powders, which tests only an order. Over 17 cases, the energy of an atom's whole removal from one flat face in r²SCAN+rVV10 put 28 of 38 like pairs (74%) in the measured order, where the mark was 75% and chance gives 50%. Those cases rest on seven slabs, and no other ligand or sort of surface was tested. With two or more ligands on the atom, one search alone can miss a far lower form. "], "members": [{"member": "1", "note": "[surface] + Sn(acac)₂ → [Ga with 1 acac] + SnF(acac). The whole face can rebuild to a lower form.", "r²SCAN+rVV10": -1.29, "HSE06-D3(BJ)": -1.31, "rev-vdW-DF2": -1.13, "RPBE": -0.67, "ωB97M-V": -1.27}, {"member": "2", "note": "[Ga with 1 acac] + Sn(acac)₂ → [Ga with 2 acac] + SnF(acac). By a learned potential, the surface with 2 acac on its Ga atom and 2 F fewer is metastable by about 0.8 eV. The whole face can rebuild to a lower form.", "r²SCAN+rVV10": -0.48, "HSE06-D3(BJ)": -0.43, "rev-vdW-DF2": -0.32, "RPBE": 0.55, "ωB97M-V": -0.51}, {"member": "3", "note": "No reliable value was found."}], "agreement": {"margin": 0.03, "all methods but RPBE": {"on_each_member's_sign": {"agree": 2, "disagree": 0}, "on_each_pair's_order": {"agree": 1, "disagree": 0}}, "all methods": {"on_each_member's_sign": {"agree": 1, "disagree": 1}, "on_each_pair's_order": {"agree": 1, "disagree": 0}}, "HSE06-D3(BJ) against r²SCAN+rVV10": {"on_each_member's_sign": {"agree": 2, "disagree": 0}, "on_each_pair's_order": {"agree": 1, "disagree": 0}, "mean_difference": 0.015, "mean_absolute_difference_as_percent_of_the_mean_size": 4.0, "mean_absolute_difference_in_changes_between_members_as_percent_of_their_mean_size": 8.6}, "rev-vdW-DF2 against r²SCAN+rVV10": {"on_each_member's_sign": {"agree": 2, "disagree": 0}, "on_each_pair's_order": {"agree": 1, "disagree": 0}, "mean_difference": 0.16, "mean_absolute_difference_as_percent_of_the_mean_size": 18.1, "mean_absolute_difference_in_changes_between_members_as_percent_of_their_mean_size": 0.0}, "ωB97M-V against r²SCAN+rVV10": {"on_each_member's_sign": {"agree": 2, "disagree": 0}, "on_each_pair's_order": {"agree": 1, "disagree": 0}, "mean_difference": -0.005, "mean_absolute_difference_as_percent_of_the_mean_size": 2.8, "mean_absolute_difference_in_changes_between_members_as_percent_of_their_mean_size": 6.2}, "RPBE against r²SCAN+rVV10": {"on_each_member's_sign": {"agree": 1, "disagree": 1}, "on_each_pair's_order": {"agree": 1, "disagree": 0}, "mean_difference": 0.825, "mean_absolute_difference_as_percent_of_the_mean_size": 93.2, "mean_absolute_difference_in_changes_between_members_as_percent_of_their_mean_size": 50.6}}}, {"quantity": "the energy of the whole removal from this site by that reagent, in eV", "methods_and_checks": ["A model of a step in thermal atomic layer etching. Materials and reagents are varied systematically, so this pair needn't be a known or workable etch. Each value is the energy of its equation's right side less the left, so a large positive one is a very unfavourable step. What isn't in square brackets is a gas. Each gas is the one written molecule, though some would condense or form dimers, as those of Al and Ga do strongly. Plane-wave PAW DFT, with no zero-point terms. Learned potentials proposed the structures, r²SCAN+rVV10 converged them, and any other method is a single point on those. RPBE has no dispersion term, so can put a state that dispersion binds, as it does a large adsorbed molecule, far too high. This sort missed our check against the temperatures at which chlorosilanes and TiCl₄ begin to etch fluoride powders, which tests only an order. Over 17 cases, the energy of an atom's whole removal from one flat face in r²SCAN+rVV10 put 28 of 38 like pairs (74%) in the measured order, where the mark was 75% and chance gives 50%. Those cases rest on seven slabs, and no other ligand or sort of surface was tested. With two or more ligands on the atom, one search alone can miss a far lower form. "], "members": [{"member": "1", "note": "[surface] + Sn(acac)₂ → [vacancy] + GaF₂(acac) + SnF(acac). In r²SCAN+rVV10 the vacancy can heal by 1.2 eV. The whole face can rebuild to a lower form.", "r²SCAN+rVV10": 3.65, "HSE06-D3(BJ)": 3.05, "rev-vdW-DF2": 2.81, "RPBE": 0.91, "ωB97M-V": 3.65}, {"member": "2", "note": "[surface] + 2 Sn(acac)₂ → [vacancy] + GaF(acac)₂ + 2 SnF(acac). In r²SCAN+rVV10 the vacancy can heal by 1.2 eV. The whole face can rebuild to a lower form.", "r²SCAN+rVV10": 3.39, "HSE06-D3(BJ)": 2.83, "rev-vdW-DF2": 2.62, "RPBE": 0.63, "ωB97M-V": 3.43}, {"member": "3", "note": "[surface] + 3 Sn(acac)₂ → [vacancy] + Ga(acac)₃ + 3 SnF(acac). In r²SCAN+rVV10 the vacancy can heal by 1.2 eV. The whole face can rebuild to a lower form. Its own record lists a doubt.", "r²SCAN+rVV10": 3.01, "HSE06-D3(BJ)": 2.51, "rev-vdW-DF2": 2.3, "RPBE": 0.35, "ωB97M-V": 3.09}], "agreement": {"margin": 0.03, "all methods but RPBE": {"on_each_member's_sign": {"agree": 3, "disagree": 0}, "on_each_pair's_order": {"agree": 3, "disagree": 0}}, "all methods": {"on_each_member's_sign": {"agree": 3, "disagree": 0}, "on_each_pair's_order": {"agree": 3, "disagree": 0}}, "HSE06-D3(BJ) against r²SCAN+rVV10": {"on_each_member's_sign": {"agree": 3, "disagree": 0}, "on_each_pair's_order": {"agree": 3, "disagree": 0}, "mean_difference": -0.553, "mean_absolute_difference_as_percent_of_the_mean_size": 16.5, "mean_absolute_difference_in_changes_between_members_as_percent_of_their_mean_size": 15.6}, "rev-vdW-DF2 against r²SCAN+rVV10": {"on_each_member's_sign": {"agree": 3, "disagree": 0}, "on_each_pair's_order": {"agree": 3, "disagree": 0}, "mean_difference": -0.773, "mean_absolute_difference_as_percent_of_the_mean_size": 23.1, "mean_absolute_difference_in_changes_between_members_as_percent_of_their_mean_size": 20.3}, "ωB97M-V against r²SCAN+rVV10": {"on_each_member's_sign": {"agree": 3, "disagree": 0}, "on_each_pair's_order": {"agree": 3, "disagree": 0}, "mean_difference": 0.04, "mean_absolute_difference_as_percent_of_the_mean_size": 1.2, "mean_absolute_difference_in_changes_between_members_as_percent_of_their_mean_size": 12.5}, "RPBE against r²SCAN+rVV10": {"on_each_member's_sign": {"agree": 3, "disagree": 0}, "on_each_pair's_order": {"agree": 3, "disagree": 0}, "mean_difference": -2.72, "mean_absolute_difference_as_percent_of_the_mean_size": 81.2, "mean_absolute_difference_in_changes_between_members_as_percent_of_their_mean_size": 15.6}}}]}